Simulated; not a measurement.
{"formula": "SrMn2As2", "space_group": "I4/mmm", "property": "relaxed structure and formation energy", "method": {"name": "r²SCAN", "program": "dft", "known_error": "On compounds other than oxides and halides in our tests, it missed measured formation enthalpies by 0.06 eV per atom and volumes by 1.6% on average. Its competing phases and elements may have used any of our builds. Put on one zero, their energies agreed within 0.13 meV per atom in nine of ten, but about one magnetic run in fifty ended in another state."}, "notes": ["A learned potential took the relaxation's first steps, and DFT finished it. No distortion of lower symmetry was looked for, except any that an order of spins or orbitals brings, so the crystal may be unstable against one.", "The hull is built from a list of measured and predicted phases of these elements, in the same method. Most of those were relaxed by a learned potential and then loosely by DFT, which in a few left the potential's cell as it was.", "In our tests the cohesive energies of 22 transition metals missed by 0.4 eV per atom on average, and a compound carries its elements' errors in proportion.", "r²SCAN can choose the wrong magnetic order, or give one to a crystal that really has none."], "caution": "Some of these results are doubtful; see the notes after them.", "structure": {"cell": {"a": 4.085, "c": 13.083}, "sites": [["Sr", "2a", 0, 0, 0], ["Mn", "4d", 0, 0.5, 0.25], ["As", "4e", 0, 0, 0.3651]], "relaxed_in": "r²SCAN", "before_relaxation": {"source": "a calculated one from the Open Quantum Materials Database", "space_group": "I4/mmm", "cell": {"a": 3.861, "c": 12.742}, "sites": [["Sr", "2a", 0, 0, 0], ["Mn", "4d", 0, 0.5, 0.25], ["As", "4e", 0, 0, 0.3631]]}}, "values": {"formation_energy_eV_per_atom": -0.924, "energy_above_hull_meV_per_atom": 0, "cohesive_energy_eV_per_atom": 3.72, "band_gap_eV": 0.52, "gap_is_direct": false, "least_direct_gap_eV": 0.93, "density_g_per_cm3": 5.28, "volume_Å3_per_atom": 21.83, "magnetic_order": "antiferromagnetic", "kind_of_order_is_decided_in_this_method": true, "net_moment_μB_per_formula_unit": 0.0, "dimensions_of_bonding": 3, "is_polar": false, "nearest_neighbours_Å": {"Mn–As": 2.54, "Sr–As": 3.38}, "neighbours": {"Sr": "8 As at 3.38 Å [SrAs₈ cube]", "Mn": "4 As at 2.54 Å and 4 Mn at 2.89 Å [MnAs₄ tetrahedron]", "As": "4 Mn at 2.54 Å and 4 Sr at 3.38 Å"}, "shortest_distances_of_other_pairs_Å": {"Sr–Mn": 3.86}, "lowest_mixture_of_other_formulas": [{"formula": "Mn3As2", "space_group": "Ibam", "share_of_atoms": 0.5, "formation_energy_eV_per_atom": -0.43, "structure_is_from": "our own calculations"}, {"formula": "Sr2MnAs2", "space_group": "Ibam", "share_of_atoms": 0.5, "formation_energy_eV_per_atom": -1.185, "structure_is_from": "Alexandria"}], "energy_above_that_mixture_meV_per_atom": -117}, "notes_on_the_results": {"notes": ["Through its 8 As, Sr shares faces with 4 Sr, edges with 4 Sr and 8 Mn, and corners with 16 Mn. Through its 4 As, Mn shares edges with 4 Sr and 4 Mn, and corners with 8 Sr and 4 Mn (Mn–As–Mn 107°).", "The formation energy is relative to fcc Sr (ferromagnetic in r²SCAN, unlike the real metal; the moments lower that metal by about 8 meV per Sr atom), antiferromagnetic δ-Mn (lower in r²SCAN than its usual form) and black As (not its usual form).", "Another structure of this formula, one from the Materials Project in space group P-3m1, lies 4 meV per atom below the crystal, which counts as a tie, and its volume is about 6% larger.", "The relaxed crystal is itself among the listed phases, one built by analogy with a form of SrFe₂As₂.", "The band gap is indirect, from a point near k = (0.06, 0.06, 0) to the zone-boundary point k = (0.5, 0.5, 0). The least direct gap lies at a point near k = (0, 0, 0.8). Here k is in the reciprocal axes of the conventional cell.", "Without a U, the gap in r²SCAN of a compound with moments on an open d shell can be several times too narrow."]}, "run_times": {"relaxation_and_ground_state": ["The learned potential PET-OMat, first guess at the structure, which DFT may not use (5 atoms): 7 s on 4 vCPUs (Intel Xeon).", "r²SCAN single point, 11 runs (spin-polarised): from 7 s (5 atoms, 100 k-points) to 16 s (5 atoms, 400 k-points) on 4 vCPUs (AMD EPYC), summing to 2.1 min.", "r²SCAN single point (10 atoms, 288 k-points, spin-polarised, light settings): 8 s on 16 vCPUs (AMD EPYC).", "r²SCAN relaxation, 2 runs (5 atoms, spin-polarised): 18 s (147 k-points, 5 steps) and 27 s (400 k-points, 8 steps) on 4 vCPUs (AMD EPYC).", "r²SCAN relaxation, 3 runs (spin-polarised): from 6 s (10 atoms, 100 k-points, 5 steps) to 11 s (5 atoms, 800 k-points, 4 steps) on 16 vCPUs (AMD EPYC), summing to 24 s.", "r²SCAN single point with band energies, 2 runs (5 atoms, 400 k-points, spin-polarised): 20 s (bands at 27 k-points) and 31 s (bands at 128 k-points) on 4 vCPUs (AMD EPYC).", "Together these used 24 vCPU-minutes."]}}